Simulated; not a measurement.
{"series": "Capture at the levels of Sn_Ga–v_Ga in β-Ga₂O₃", "what_changes": "the charge", "about": "These values are gathered from the members' own records, and the series may have further members that aren't given here. A pair of members is compared in the methods that have both. The methods disagree on it if two put it in opposite orders, each by more than any stated margin, and it's otherwise too close to tell if one is within that margin. Signs are counted likewise. A percentage is null where the mean size is within the margin. Agreement between methods doesn't show that they're right.", "quantities": [{"quantity": "the level above the valence band, in eV", "methods_and_checks": ["DFT, in supercells of 120 to 224 sites, with the screened hybrid HSE06, r²SCAN with 1/ε∞ of exact exchange (DD-r²SCAN), the middle-range hybrid HISS and plain r²SCAN. Each has its own band edges and its own curves, along the line between the two charges' minima. A small v is a vacancy. HSE06's levels passed their lab check, missing 55 measured ones, mostly in Si, Ge and GaN, by 0.13 eV on average (10% of the gap), while HISS's and r²SCAN's failed it. HSE06's differences within a host missed by 0.14 eV, nearly their own mean size, its only three in oxides were about 0.4 eV too shallow, and no gate oxide or silicon nitride was checked."], "members": [{"member": "(+2/+1)", "note": "It lies on site 1 of Ga's 2 kinds (4 O at a mean 1.84 Å in the crystal) and site 2 of Ga's 2 kinds (6 O at a mean 2.00 Å in the crystal). +1 is never the stable charge. Its own record has further notes.", "HSE06": 1.42, "DD-r²SCAN": 2.26, "HISS": 2.08, "r²SCAN": 0.62}, {"member": "(0/-1)", "note": "It lies on site 1 of Ga's 2 kinds (4 O at a mean 1.84 Å in the crystal) and site 1 of Ga's 2 kinds (4 O at a mean 1.84 Å in the crystal). -1 is never the stable charge. Its own record has further notes. In Sn_Ga–v_Ga(0), Sn has left its site. In Sn_Ga–v_Ga(-1), Sn has left its site.", "HSE06": 1.92, "DD-r²SCAN": 2.77, "HISS": 2.61, "r²SCAN": 1.05}], "agreement": {"margin": 0.03, "all methods": {"on_each_member's_sign": {"disagree": 0}, "on_each_pair's_order": {"disagree": 0}}, "DD-r²SCAN against HSE06": {"on_each_member's_sign": {"disagree": 0}, "on_each_pair's_order": {"disagree": 0}, "mean_difference": 0.845, "mean_absolute_difference_as_percent_of_the_mean_size": 50.6}, "HISS against HSE06": {"on_each_member's_sign": {"disagree": 0}, "on_each_pair's_order": {"disagree": 0}, "mean_difference": 0.675, "mean_absolute_difference_as_percent_of_the_mean_size": 40.4, "mean_absolute_difference_in_changes_between_members_as_percent_of_their_mean_size": 6.0}, "r²SCAN against HSE06": {"on_each_member's_sign": {"disagree": 0}, "on_each_pair's_order": {"disagree": 0}, "mean_difference": -0.835, "mean_absolute_difference_as_percent_of_the_mean_size": 50.0, "mean_absolute_difference_in_changes_between_members_as_percent_of_their_mean_size": 14.0}}}, {"quantity": "the mean of the two charges' relaxation energies, in eV", "methods_and_checks": ["DFT, in supercells of 120 to 224 sites, with the screened hybrid HSE06, r²SCAN with 1/ε∞ of exact exchange (DD-r²SCAN), the middle-range hybrid HISS and plain r²SCAN. Each has its own band edges and its own curves, along the line between the two charges' minima. A small v is a vacancy. These missed their lab check: 20 in HSE06, mostly in GaN, were too large by 0.17 eV on average (53% of their mean), as an offset and not a factor, though changes within a host were good to 28%."], "members": [{"member": "(+2/+1)", "note": "It lies on site 1 of Ga's 2 kinds (4 O at a mean 1.84 Å in the crystal) and site 2 of Ga's 2 kinds (6 O at a mean 2.00 Å in the crystal). +1 is never the stable charge. Its own record has further notes. r²SCAN's rests on an extended curve.", "HSE06": 1.25, "DD-r²SCAN": 1.35, "HISS": 1.4, "r²SCAN": 1.02}, {"member": "(0/-1)", "note": "It lies on site 1 of Ga's 2 kinds (4 O at a mean 1.84 Å in the crystal) and site 1 of Ga's 2 kinds (4 O at a mean 1.84 Å in the crystal). -1 is never the stable charge. Its own record has further notes. In Sn_Ga–v_Ga(0), Sn has left its site. In Sn_Ga–v_Ga(-1), Sn has left its site. r²SCAN's rests on an extended curve.", "HSE06": 1.27, "DD-r²SCAN": 1.38, "HISS": 1.43, "r²SCAN": 0.9}], "agreement": {"margin": 0.03, "all methods": {"on_each_member's_sign": {"disagree": 0}, "on_each_pair's_order": {"agree": 0, "disagree": 0}}, "DD-r²SCAN against HSE06": {"on_each_member's_sign": {"disagree": 0}, "on_each_pair's_order": {"agree": 0, "disagree": 0}, "mean_difference": 0.105, "mean_absolute_difference_as_percent_of_the_mean_size": 8.3, "mean_absolute_difference_in_changes_between_members_as_percent_of_their_mean_size": null}, "HISS against HSE06": {"on_each_member's_sign": {"disagree": 0}, "on_each_pair's_order": {"agree": 0, "disagree": 0}, "mean_difference": 0.155, "mean_absolute_difference_as_percent_of_the_mean_size": 12.3, "mean_absolute_difference_in_changes_between_members_as_percent_of_their_mean_size": null}, "r²SCAN against HSE06": {"on_each_member's_sign": {"disagree": 0}, "on_each_pair's_order": {"agree": 0, "disagree": 0}, "mean_difference": -0.3, "mean_absolute_difference_as_percent_of_the_mean_size": 23.8, "mean_absolute_difference_in_changes_between_members_as_percent_of_their_mean_size": null}}}, {"quantity": "the classical barrier to capturing an electron, in eV, where the level is in the gap and the curves give one under 2.5", "methods_and_checks": ["DFT, in supercells of 120 to 224 sites, with the screened hybrid HSE06, r²SCAN with 1/ε∞ of exact exchange (DD-r²SCAN), the middle-range hybrid HISS and plain r²SCAN. Each has its own band edges and its own curves, along the line between the two charges' minima. A small v is a vacancy. These missed their lab check: half of 16 in HSE06 were 0.12 to 2.3 eV where the measured activation energy is under 0.09, so a high one doesn't show that the real capture is slow."], "members": [{"member": "(+2/+1)", "note": "It lies on site 1 of Ga's 2 kinds (4 O at a mean 1.84 Å in the crystal) and site 2 of Ga's 2 kinds (6 O at a mean 2.00 Å in the crystal). +1 is never the stable charge. Its own record has further notes. HSE06's, DD-r²SCAN's and r²SCAN's rest on an extended curve."}, {"member": "(0/-1)", "note": "It lies on site 1 of Ga's 2 kinds (4 O at a mean 1.84 Å in the crystal) and site 1 of Ga's 2 kinds (4 O at a mean 1.84 Å in the crystal). -1 is never the stable charge. Its own record has further notes. In Sn_Ga–v_Ga(0), Sn has left its site. In Sn_Ga–v_Ga(-1), Sn has left its site. HSE06's, DD-r²SCAN's and HISS's rest on an extended curve."}]}, {"quantity": "the classical barrier to capturing a hole, in eV, where the level is in the gap and the curves give one under 2.5", "methods_and_checks": ["DFT, in supercells of 120 to 224 sites, with the screened hybrid HSE06, r²SCAN with 1/ε∞ of exact exchange (DD-r²SCAN), the middle-range hybrid HISS and plain r²SCAN. Each has its own band edges and its own curves, along the line between the two charges' minima. A small v is a vacancy. These missed their lab check: half of 16 in HSE06 were 0.12 to 2.3 eV where the measured activation energy is under 0.09, so a high one doesn't show that the real capture is slow."], "members": [{"member": "(+2/+1)", "note": "It lies on site 1 of Ga's 2 kinds (4 O at a mean 1.84 Å in the crystal) and site 2 of Ga's 2 kinds (6 O at a mean 2.00 Å in the crystal). +1 is never the stable charge. Its own record has further notes. r²SCAN's rests on an extended curve.", "HSE06": 0.02, "r²SCAN": 0.03}, {"member": "(0/-1)", "note": "It lies on site 1 of Ga's 2 kinds (4 O at a mean 1.84 Å in the crystal) and site 1 of Ga's 2 kinds (4 O at a mean 1.84 Å in the crystal). -1 is never the stable charge. Its own record has further notes. In Sn_Ga–v_Ga(0), Sn has left its site. In Sn_Ga–v_Ga(-1), Sn has left its site. HSE06's, DD-r²SCAN's, HISS's and r²SCAN's rest on an extended curve.", "r²SCAN": 0.0}]}]}